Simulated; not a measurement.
{"formula": "Sr3CoNbO7", "space_group": "Cm", "property": "relaxed structure and formation energy", "method": {"name": "r²SCAN+U (U = 2.3 eV on Co)", "program": "dft", "known_error": "On oxides and halides with a U in our tests, it missed measured formation enthalpies by 0.03 eV per atom and volumes by 1% on average. Its competing phases and elements may have used any of our builds. Put on one zero, their energies agreed within 0.13 meV per atom in nine of ten, but about one magnetic run in fifty ended in another state."}, "notes": ["The hull is built from a list of measured and predicted phases of these elements, in the same method. Most of those were relaxed by a learned potential and then loosely by DFT, which in a few left the potential's cell as it was.", "The energies of the metals with a U, and of O₂, F₂ and Cl₂, each have a shift that is fitted to measured formation enthalpies.", "A label such as Sr1 counts that element's sites, in the structure's order.", "The formation energy is relative to fcc Sr (ferromagnetic in r²SCAN, unlike the real metal; the moments lower that metal by about 8 meV per Sr atom), Co's fitted energy, bcc Nb and O₂'s fitted energy.", "Its gap is called direct or indirect in the zone of the magnetic cell, which is twice as large as the crystal's primitive cell and folds its bands.", "In our tests on oxides, the gap in r²SCAN with a U missed measured ones by 0.5 eV on average, and was about as often too wide as too narrow.", "r²SCAN+U can choose the wrong magnetic order, or give one to a crystal that really has none."], "caution": "Some of these results are doubtful; see the notes after them.", "structure": {"cell": {"a": 21.385, "b": 3.964, "c": 3.911, "beta": 100.23}, "sites": [["Sr", "2a", 0, 0, 0], ["Sr", "2a", 0.1629, 0, 0.1705], ["Sr", "2a", 0.3724, 0, 0.3695], ["Co", "2a", 0.5757, 0, 0.5832], ["Nb", "2a", 0.7781, 0, 0.7784], ["O", "2a", 0.0841, 0, 0.5915], ["O", "2a", 0.2827, 0, 0.7807], ["O", "2a", 0.4837, 0, 0.467], ["O", "2a", 0.5863, 0, 0.0861], ["O", "2a", 0.6885, 0, 0.6875], ["O", "2a", 0.7834, 0, 0.2818], ["O", "2a", 0.876, 0, 0.8702]], "relaxed_in": "r²SCAN+U (U = 2.3 eV on Co)", "before_relaxation": {"source": "a calculated one from the Materials Project", "space_group": "Cm", "cell": {"a": 21.777, "b": 3.998, "c": 3.966, "beta": 100.24}, "sites": [["Sr", "2a", 0, 0, 0], ["Sr", "2a", 0.1616, 0, 0.1649], ["Sr", "2a", 0.3733, 0, 0.3679], ["Co", "2a", 0.5735, 0, 0.5854], ["Nb", "2a", 0.7804, 0, 0.7782], ["O", "2a", 0.0853, 0, 0.5825], ["O", "2a", 0.2861, 0, 0.7833], ["O", "2a", 0.484, 0, 0.4627], ["O", "2a", 0.5852, 0, 0.0786], ["O", "2a", 0.6911, 0, 0.6878], ["O", "2a", 0.7866, 0, 0.2831], ["O", "2a", 0.8793, 0, 0.8716]]}}, "values": {"formation_energy_eV_per_atom": -2.812, "energy_above_hull_meV_per_atom": 48, "band_gap_eV": 0.47, "gap_is_direct": false, "least_direct_gap_eV": 1.0, "density_g_per_cm3": 5.36, "volume_Å3_per_atom": 13.59, "magnetic_order": "antiferromagnetic", "kind_of_order_is_decided_in_this_method": false, "net_moment_μB_per_formula_unit": 0.0, "dimensions_of_bonding": 3, "is_polar": true, "nearest_neighbours_Å": {"Nb–O": 1.89, "Co–O": 1.94, "Sr–O": 2.34}, "neighbours": {"Sr1": "9 O at 2.61 to 2.85 Å", "Sr2": "12 O at 2.56 to 3.22 Å [SrO₁₂ cuboctahedron]", "Sr3": "9 O (1 at 2.34 and 8 at 2.71 to 2.79 Å)", "Co": "6 O (5 at 1.94 to 2.00 and 1 at 2.37 Å) [CoO₆ octahedron, uneven bonds, angles 83 to 100°]", "Nb": "6 O at 1.89 to 2.06 Å [NbO₆ octahedron, angles 86 to 94°]", "O1 and O4": "2 Co at 1.94 to 2.00 Å (167 to 170° apart) and 4 Sr at 2.56 to 2.69 Å", "O2 and O6": "2 Nb at 1.95 to 1.98 Å (173 to 174° apart) and 4 Sr (2 at 2.71 to 2.73 and 2 at 3.18 to 3.22 Å)", "O3": "1 Co at 1.94 Å and 5 Sr (1 at 2.34, 2 at 2.76 and 2 at 2.85 Å)", "O5": "1 Nb at 1.89 Å, 1 Co at 2.37 Å (Nb–O–Co 179°) and 4 Sr (2 at 2.81 and 2 at 2.86 Å)", "O7": "1 Nb at 2.06 Å and 5 Sr (1 at 2.61, 2 at 2.78 and 2 at 2.79 Å)"}, "shortest_distances_of_other_pairs_Å": {"Sr–Co": 3.19, "Sr–Nb": 3.42, "Sr–Sr": 3.43, "Co–Co": 3.91, "Nb–Nb": 3.91}, "lowest_mixture_of_other_formulas": [{"formula": "Sr4CoNbO8", "space_group": "Cmmm", "share_of_atoms": 0.583, "formation_energy_eV_per_atom": -2.9, "structure_is_from": "the Materials Project"}, {"formula": "Sr2CoNbO6", "space_group": "Fm-3m", "share_of_atoms": 0.417, "formation_energy_eV_per_atom": -2.802, "structure_is_from": "the Materials Project"}], "energy_above_that_mixture_meV_per_atom": 48}, "notes_on_the_results": {"notes": ["DFT reaches this structure both by itself and after a learned potential has taken the relaxation's first steps. No distortion of lower symmetry was looked for, except any that an order of spins or orbitals brings, so the crystal may be unstable against one.", "Through its 9 O, Sr1 shares faces with 5 Sr and 4 Co, edges with 4 Sr, and corners with 8 Sr and 1 Nb. Through its 12 O, Sr2 shares faces with 6 Sr, 4 Co and 4 Nb, and corners with 12 Sr. Through its 9 O, Sr3 shares faces with 5 Sr and 4 Nb, edges with 4 Sr, and corners with 8 Sr and 1 Co. Through its 6 O, Co shares faces with 8 Sr, and corners with 1 Sr, 4 Co (Co–O–Co 167 to 170°) and 1 Nb. Through its 6 O, Nb shares faces with 8 Sr, and corners with 1 Sr, 1 Co and 4 Nb (Nb–O–Nb 173 to 174°).", "Another structure of this formula, one from the Materials Project in space group Aea2, lies 16 meV per atom below the crystal. That structure has a formation energy of −2.827 eV per atom and 13.5 Å³ per atom, and is listed with 12 atoms in its primitive cell. On its own mesh of k-points, that structure's gap is 0.8 eV in r²SCAN+U (a full calculation may find another magnetic order, and a gap that differs by about 1 eV).", "Occupations of the d shells' natural orbitals, out of 1 for each spin, with U = 2.3 eV on Co: Co, majority 1.00 × 3, 0.99, 0.98 and minority 1.00, 0.40, 0.31, 0.15, 0.14.", "The electrons with a U may settle in several states, and this is the lowest that a search found in this cell."]}, "run_times": {"relaxation_and_ground_state": ["r²SCAN+U single point, 19 runs: from 11 s (12 atoms, 120 k-points, light settings) to 2.9 min (24 atoms, 70 k-points, spin-polarised, light settings) on 4 vCPUs, summing to 16 min.", "r²SCAN+U single point (24 atoms, 80 k-points, spin-polarised, light settings): 4 s on one H100 GPU.", "r²SCAN+U search for the lowest filling of the orbitals, 3 runs (spin-polarised, light settings): from 1.9 min (24 atoms, 9 k-points) to 2.0 min (12 atoms, 20 k-points) on 4 vCPUs, summing to 5.8 min.", "r²SCAN+U relaxation, 3 runs (12 atoms): from 62 s (100 k-points, spin-polarised, 7 steps) to 3.0 min (240 k-points, spin-polarised, 9 steps) on 4 vCPUs (Intel Xeon 6975P-C), summing to 5.8 min.", "r²SCAN+U relaxation, 3 runs (spin-polarised): from 82 s (24 atoms, 140 k-points, 2 steps) to 1.8 min (12 atoms, 560 k-points, 7 steps) on 16 vCPUs (AMD EPYC), summing to 4.8 min.", "r²SCAN+U single point with band energies (24 atoms, 140 k-points, bands at 196 k-points, spin-polarised): 87 s on 16 vCPUs (AMD EPYC).", "r²SCAN+U single point with band energies (24 atoms, 140 k-points, bands at 21 k-points, spin-polarised): 6.0 min on 4 vCPUs (Intel Xeon Platinum 8375C).", "Together these used 3.9 vCPU-hours and 4 s of an H100."]}}